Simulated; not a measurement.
{"formula": "BaSr2GeO", "space_group": "P4/mmm", "property": "band gap", "method": {"name": "HSE06, without phonons or spin–orbit coupling", "program": "dft", "known_error": "In our tests HSE06 closed several narrow gaps, of up to 0.3 eV, and an optical one of 0.75 eV. A zero can also be false where the real crystal has a lower symmetry."}, "notes": ["The calculation keeps the crystal's symmetry, so it could miss a gap that needs orbitals or charges to order, or atoms to pair."], "caution": "The crystal's structure or ground state is in some doubt; see the notes after the results.", "structure": {"cell": {"a": 5.084, "c": 5.257}, "sites": [["Ba", "1a", 0, 0, 0], ["Sr", "2e", 0, 0.5, 0.5], ["Ge", "1c", 0.5, 0.5, 0], ["O", "1b", 0, 0, 0.5]], "relaxed_in": "r²SCAN+rVV10", "starting_structure": "a calculated one from the Alexandria database"}, "values": {"band_gap_eV": 0.0}, "ground_state": {"method": "r²SCAN+rVV10", "program": "dft", "energy_above_hull_meV_per_atom": 63, "band_gap_eV": 0.0, "magnetic_order": "none"}, "notes_on_the_results": {"notes": ["The valence and conduction bands overlap, by at least 0.10 eV.", "The remaining notes are on the crystal's structure and ground state.", "The ground state's bands, in r²SCAN+rVV10, touch or overlap only slightly, and that functional can close a real gap."]}, "run_times": {"this_property": ["HSE06 single point with band energies (5 atoms, 108 k-points, bands at 4 k-points): 12 s on 16 vCPUs (AMD EPYC)."]}}